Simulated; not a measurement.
{"formula": "TiNi4Zn5", "space_group": "P4/mmm", "property": "plasma frequency and Fermi velocity", "method": {"name": "r²SCAN", "program": "The DFT code and BoltzTraP2 26.3.1", "known_error": "In our tests on 28 metals, its plasma frequencies missed the measured ones by 13% in the median and were mostly too high, most of all in the magnets Fe and FeSn, at 1.7 and 2.6 times the measured."}, "notes": ["BoltzTraP2 interpolated the bands from 612 irreducible k-points. The sums over the Fermi surface are at 300 K, without spin–orbit coupling. The plasma frequency is Drude's, unscreened. All electrons are taken to have one mean free path λ, which isn't calculated. Correlations that make electrons heavier are left out.", "These are the figures of the magnetic order that is given, and can change much with that order.", "The remaining notes are on the crystal's structure and ground state.", "r²SCAN can give a metal moments that are too large, or that the real one lacks, and can choose the wrong order."], "caution": "The crystal's structure or ground state is in some doubt; see the notes after the results.", "values": {"plasma_frequency_eV": 4.05, "rms_fermi_velocity_1e5_m_per_s": 4.17, "resistivity_times_mean_free_path_1e-16_ohm_m2": 13.9, "lowest_plasma_frequency_eV": 3.91, "highest_plasma_frequency_eV": 4.31, "resistivity_times_mean_free_path_along_best_axis_1e-16_ohm_m2": 13.7, "resistivity_times_mean_free_path_along_worst_axis_1e-16_ohm_m2": 14.3}, "structure": {"cell": {"a": 2.756, "c": 16.217}, "sites": [["Ti", "1a", 0, 0, 0], ["Ni", "2g", 0, 0, 0.2176], ["Ni", "2g", 0, 0, 0.4059], ["Zn", "1d", 0.5, 0.5, 0.5], ["Zn", "2h", 0.5, 0.5, 0.1227], ["Zn", "2h", 0.5, 0.5, 0.3114]], "relaxed_in": "r²SCAN", "starting_structure": "a calculated one from the Alexandria database"}, "ground_state": {"method": "r²SCAN", "program": "dft", "energy_above_hull_meV_per_atom": 58, "magnetic_order": "antiferromagnetic", "kind_of_order_is_decided_in_this_method": false}, "notes_on_the_results": {"notes": ["The plasma frequency is 3.91 eV in the ab plane and 4.31 along c, with a root mean square of 4.05. On their own k-mesh, these sums have 0.44 states per eV and atom at the Fermi level.", "The resistivity times λ is 13.7 × 10⁻¹⁶ Ω m² in the ab plane and 14.3 along c, with a harmonic mean of 13.9.", "The remaining notes are on the crystal's structure and ground state.", "The magnetic order is undecided, since the lowest states are too close to rank with confidence."]}, "run_times": {"this_property": ["r²SCAN single point with band energies, 8 runs (20 atoms, 512 k-points, spin-polarised): from 47 s (bands at 49 k-points) to 2.2 min (bands at 320 k-points) on 16 vCPUs (AMD EPYC), summing to 12 min.", "BoltzTraP2, band interpolation and Boltzmann transport, 4 runs (20 atoms): from 6 s (46 bands, 49 irreducible k-points) to 22 s (50 bands, 612 irreducible k-points) on 4 vCPUs (AMD EPYC), summing to 50 s.", "Together these used 3.2 vCPU-hours."]}}